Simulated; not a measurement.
{"formula": "Lu3Ga5O12", "space_group": "Ia-3d", "property": "point defect", "of": {"defect": "interstitial H"}, "method": {"name": "HSE06 supercell at one k-point, with the atoms held where r²SCAN left them after a search in PBEsol, and corrected for its size", "program": "VASP 6.6.1, with our DFT code for the band gap and the permittivities, and pydefect 0.10.1 for the correction", "known_error": "Hydrogen's levels were 0.09 eV from measured ones on average in eight semiconductors, though in wide gaps it came out deep where a shallow state is also seen."}, "notes": ["Charges from +1 to −1 were calculated, in a supercell of 80 atoms whose images lie 10.5 Å apart. There, at one mean-value k-point, away from Γ, VASP relaxed ten defect structures with PBEsol, and then, with r²SCAN, the best at each charge that the defect held. A relaxation stops, often at its first step in the second functional, once it is predicted to gain under 4 meV more in the first or 8 meV in the second, and that gain is counted. One that runs out of steps may have up to 50 meV left. The size correction (after Kumagai and Oba) uses a static permittivity of 13.2.", "Only its likeliest places were calculated, so a lower one may have been missed. Only the nearest neighbours are listed, so longer bonds may be left out.", "The remaining notes are on the crystal's structure and ground state.", "The gap in r²SCAN is typically 20 to 30% too narrow, by our tests."], "caution": "Some of these results are doubtful; see the notes after them.", "structure": {"cell": {"a": 12.172}, "sites": [["Lu", "24c", 0.125, 0, 0.25], ["Ga", "16a", 0, 0, 0], ["Ga", "24d", 0.375, 0, 0.25], ["O", "96h", 0.0266, 0.0569, 0.6505]], "relaxed_in": "r²SCAN", "starting_structure": "a calculated one from the Materials Project"}, "values": {"host_band_gap_eV": 5.2, "stable_charges": [1, -1], "transition_levels": [{"charges": "+1/-1", "above_valence_band_eV": 4.43, "below_conduction_band_eV": 0.77}]}, "ground_state": {"method": "r²SCAN", "program": "our DFT code", "energy_above_hull_meV_per_atom": 0, "magnetic_order": "none"}, "notes_on_the_results": {"notes": ["VASP then ran HSE06 on three of the defect's structures and on the perfect cell, with the atoms held. Those are the states that were stable in r²SCAN or might become so, and the hybrid hasn't tested any other charge. The valence-band top is the perfect cell's highest level, moved by r²SCAN's step from its k-point to the true top, and the gap of 5.2 eV is HSE06's by our DFT code.", "As the Fermi level rises through the gap, the defect's charge goes from +1 to −1. (+1/−1) lies 4.43 eV above the valence-band top and 0.77 eV below the conduction-band bottom. It takes more than one electron at once (negative U), and there the charge 0 lies 0.75 eV higher by a hydrogen-like estimate.", "Counting from the valence-band top, the study from r²SCAN's energies, in the same gap, has (+1/−1) at 4.30 eV.", "At a charge of +1, it has 1 O at 1.06 Å. At a charge of −1, it has 2 Ga at 1.71 Å and 1 Lu at 2.43 Å.", "HSE06 often makes so wide a gap too narrow, by a few tenths of an eV or, in the widest, by over 2 eV, so levels may lie further from one edge or both than is given, and one just inside the true gap may be missed."]}, "run_times": {"this_property": ["Our DFT code, r²SCAN single point (80 atoms, 3×3×3 k-mesh): 17 s on 16 vCPUs (AMD EPYC).", "Our DFT code, HSE06 single point (80 atoms, 2×2×2 k-mesh): 3.9 min on 32 vCPUs (AMD EPYC).", "Our DFT code, r²SCAN single point with band energies (80 atoms, 3×3×3 k-mesh, bands at 4 k-points): 20 s on 16 vCPUs (AMD EPYC).", "Our DFT code, r²SCAN DFPT Γ-point phonons, permittivity and Born charges with their ground state (80 atoms, 3×3×3 k-mesh, further k-points of its own for the field's response): 8.7 min on 16 vCPUs (AMD EPYC).", "pydefect, finite-size charge corrections, 12 runs: 2 to 3 s each on 4 vCPUs, summing to 28 s.", "Its runs, timed or not, include those on the perfect crystal, and the semilocal search for the defect's structures."]}}